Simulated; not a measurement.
{"formula": "BaZn2As2", "space_group": "Pnma", "property": "the gap and the moments in a hybrid functional", "method": {"name": "a hybrid functional, starting from the crystal as relaxed in r²SCAN", "program": "dft", "settings": {"hybrid": "r2SCANh"}, "run_in": "r²SCANh", "as_run": ["The DFT code calculated the crystal as relaxed in r²SCAN, with no atom moved, in r²SCANh, which has 10% exact exchange at every range, with the rest of exchange and correlation from r²SCAN."], "in_general": "Bands and any moments are made self-consistent in the hybrid from the ground state's magnetic order, with atoms held and without spin–orbit coupling. The less a crystal screens, the more exact exchange it needs. In our tests against 125 nonmagnetic solids' measured gaps, HSE06 was mostly nearer where PBE0 gave under 5 eV, which averaged 0.5 too wide. PBE0 was nearer above. Beyond 6.5 eV both fell short. The DFT code gives the levels and the moments, and our own scripts find the band edges among them."}, "notes": ["The DFT code calculated the crystal as relaxed in r²SCAN, with no atom moved, in r²SCANh, which has 10% exact exchange at every range, with the rest of exchange and correlation from r²SCAN."], "values": {"band_gap_by_r²SCANh_in_eV": 0.95}, "structure": {"cell": {"a": 10.032, "b": 4.246, "c": 10.874}, "sites": [["Ba", "4c", 0.247, 0.25, 0.3262], ["Zn", "4c", 0.048, 0.25, 0.6172], ["Zn", "4c", 0.099, 0.25, 0.0505], ["As", "4c", 0.3504, 0.25, 0.0399], ["As", "4c", 0.4788, 0.25, 0.6595]], "relaxed_in": "r²SCAN", "starting_structure": "a measured one from the Crystallography Open Database"}, "notes_on_the_results": {"notes": ["Band gap (r²SCANh): 0.95 eV, direct, at Γ. r²SCAN's own gap is 0.54 eV, and direct."]}, "run_times": {"this_calculation": ["r²SCANh single point (20 atoms, 32 k-points): 27 s on 32 vCPUs (Intel Xeon)."]}}